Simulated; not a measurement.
{"formula": "Li8GeO6", "space_group": "P6_3cm", "property": "Bader charges", "method": {"name": "r²SCAN, with Bader's analysis of the density", "program": "our DFT code", "known_error": "In our tests on over 100 crystals, our DFT code's and VASP's mean charges of an element differed by 0.01 e in the median, and by about 0.3 e at most, in perchlorates, where our DFT code's match a calculation with all the electrons."}, "notes": ["Sites are numbered by element in the order of the structure's list, and are given only where an element's atoms differ by 0.05 e or more.", "A Bader charge is not an oxidation state: in a salt it's usually smaller, and in an alloy it also counts how the atoms share the space.", "Our own script averages the atoms' charges, and gives any maximum of the density on a bond between two like atoms of a non-metal or metalloid to those atoms.", "The remaining notes are on the crystal's structure and ground state.", "The gap in r²SCAN is typically 20 to 30% too narrow, by our tests."], "caution": "The crystal's structure or ground state is in some doubt; see the notes after the results.", "values": {"mean_charges_e": {"Li": 0.88, "Ge": 2.38, "O": -1.57}, "charges_of_unlike_sites_e": {"O1": -1.53, "O2": -1.72, "O3": -1.48}, "mean_basin_volumes_Å3": {"Li": 3.0, "Ge": 8.0, "O": 17.8}}, "structure": {"cell": {"a": 5.473, "c": 10.673}, "sites": [["Li", "4b", "1/3", "2/3", 0], ["Li", "6c", 0.3125, 0, 0.1399], ["Li", "6c", 0.3969, 0, 0.7793], ["Ge", "2a", 0, 0, 0.4108], ["O", "2a", 0, 0, 0.2427], ["O", "4b", "1/3", "2/3", 0.1911], ["O", "6c", 0.3065, 0, 0.9578]], "relaxed_in": "r²SCAN", "starting_structure": "a measured one from the Crystallography Open Database"}, "ground_state": {"method": "r²SCAN", "program": "our DFT code", "energy_above_hull_meV_per_atom": 4, "magnetic_order": "none"}, "notes_on_the_results": {"notes": ["The remaining notes are on the crystal's structure and ground state.", "Learned potentials relaxed some other structures of this formula and put them higher, and DFT didn't calculate them, so one may still be lower."]}, "run_times": {"this_property": ["Our DFT code, r²SCAN single point with Bader charges (30 atoms, 196 k-points): 26 s on 4 vCPUs (AMD EPYC)."]}}